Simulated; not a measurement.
{"film": "amorphous Nb₂O₅", "guest": "Cr", "charge": "+3", "method": "Plane-wave PAW DFT in our DFT code, at Γ, in fixed periodic cells with one added atom of the guest. Many starts were proposed by a learned potential, and r²SCAN found every structure here, with a cutoff of 330 eV, coarse grids and a held total spin. Energies are single points at those structures, with a free spin and the program's search for lower electronic states, in r²SCAN, r²SCAN+rVV10 and PBEsol at 570 eV, and in HSE06 and DD-PBE0 at 510 eV. (The cutoffs are smooth, and the program's warnings quote their upper ends, 10% higher.) Another method may prefer another site, spin or path than r²SCAN's. DD-PBE0 is PBE0 with 1/ε∞ of exact exchange, here 0.21. A full shell with a wide gap was tested for a magnetic state only in r²SCAN. There is no spin–orbit coupling, and no thermal or zero-point term. A cell's highest filled and lowest empty Kohn–Sham levels are given where they lie at the guest, shifted for its images, which can put them outside the gap.", "cells": "The film is modelled by 6 periodic cells, with no surface, which were chosen from 8 for a low energy and a wide gap. First the learned potential PET-MAD-S 1.6 quenched them from the melt at a median rate of about 60 K/ps, with springs to keep hot anions from pairing. r²SCAN, in an earlier build of our DFT code, then aged each by keeping whichever of over 100 local disturbances lowered it, and r²SCAN+rVV10 relaxed it to zero stress. This record uses 2 of them.", "check_against_measurements": "This film and charge haven't been checked. In the method's main check, which it missed, singly charged ions' barriers in SiO₂ and As₂Se₃ were about a quarter too low. Six looser comparisons were from 56% too low to 31% too high, and four disputed or doubtful measurements were missed by factors of 2 to 9.", "known_errors": "Cells' barriers scatter by a median 21% of their mean. A missed chain leaves a barrier too high, and a missed site too low. Searched twice as hard from another seed, 11 barriers under 2.8 eV moved by a mean of 7% (37% at worst). Higher ones are usually too high: 11 moved by a mean of 12% (39% at worst), mostly downwards. The RPA, at r²SCAN's structures, differed from 113 full shells' barriers by a mean of 4%, and VASP's r²SCAN from 14 barriers by 1%. In cells four times as large, 9 barriers at charge +1 moved by a mean of 1.4%, and 3 other saddles weren't found again. Real films have rarer and deeper traps, and other defects, than a few small cells do.", "film_alone": {"atoms_in_a_cell": {"Nb": 30, "O": 75}, "density_g_per_cm3": 4.68, "r²SCAN_permittivity_at_Γ_as_a_median_of_three_cells": {"static": 28.26, "optical": 4.8}, "gap_at_Γ_eV": {"r²SCAN": 3.12, "r²SCAN+rVV10": 3.12, "PBEsol": 2.72, "HSE06": 4.12, "DD-PBE0": 4.53}}, "definitions": "A cell's barrier is the highest top on the lowest chain of hops found that takes the guest from its lowest site to a site at least 10 Å away, and counts from the lowest site. The search, in r²SCAN, pulled the guest from the low sites in many directions, ran elastic bands between some of them, converged the saddles that mattered, and relaxed to both sides of each. The other methods were run only at the first site and r²SCAN's one or two highest tops, so they can miss their own highest. It's that atom's own barrier, with no field and no other defect. The charge is the whole cell's, and the barrier has no correction for its images. The film's strain energy is that of its atoms as they stand, with the guest taken away, over the untouched film. Its lasting change compares the last site with the first, each emptied and relaxed. Two of the film's atoms count as bonded up to 0.33 Å over their covalent radii's sum, unless both are Si, Ge, B or P and they share two or more N, O or C neighbours. A bond is listed as broken or made only if their distance also changes by over 0.5 Å, and a metal's contacts with metals, Si or Ge aren't listed.", "this_charge's_mean_energy_over_the_stablest_at_mid-gap_eV": {"r²SCAN": 0.0, "HSE06": 0.0}, "mean_barrier_eV": {"r²SCAN": 2.22, "r²SCAN+rVV10": 2.23, "PBEsol": 2.06, "HSE06": 2.22, "DD-PBE0": 2.19}, "methods_spread_percent_of_r²SCAN's": 8, "methods_agree_on_the_cells'_order": true, "rates": {"about": "log₁₀ of the rate a second of such a move, from each method's mean barrier, with an assumed prefactor of 10¹³ a second, no field, and the film and the charge unchanged. An error of 0.2 eV is 1.5 powers of ten at 400 °C.", "100 °C": {"r²SCAN": -17.0, "r²SCAN+rVV10": -17.1, "PBEsol": -14.8, "HSE06": -17.0, "DD-PBE0": -16.6, "r²SCAN's_slowest_and_fastest_cells": [-17.4, -16.5]}, "400 °C": {"r²SCAN": -3.6, "r²SCAN+rVV10": -3.7, "PBEsol": -2.4, "HSE06": -3.6, "DD-PBE0": -3.4, "r²SCAN's_slowest_and_fastest_cells": [-3.9, -3.3]}}, "by_cell": {"cell 1": {"search": "8 paths that a learned potential proposed, 436 pulls and 14 bands met 214 sites and 64 converged saddles, in 17,009 force calls, of which the last 7,160 gained little or nothing.", "barrier_eV": {"r²SCAN": 2.18, "r²SCAN+rVV10": 2.18, "PBEsol": 1.99, "HSE06": 2.24, "DD-PBE0": 2.19}, "r²SCAN": {"lowest_site": {"film's_bonds_changed": {"broken": {"Nb–O": 2}, "made": {"Nb–O": 1}}, "neighbours_Å": "O 1.85, O 1.94, O 1.95, O 1.97, O 1.98, O 2.07", "guest's_Bader_charge_e": 1.86, "cell's_moment_μB": 3.0, "guest's_Hirshfeld_moment_μB": 2.58, "highest_filled_level": {"over_the_film's_valence_edge_eV": 0.77, "share_on_the_guest": 0.67}, "film's_strain_energy_eV": 3.98, "atoms_within_3.6_Å_of_the_guest_xyz": "O -1.46 1.04 -0.45; O -0.67 -1.73 -0.57; O 0.76 1.63 0.75; O 1.03 0.47 -1.61; O 1.56 -1.09 0.55; O -0.83 -0.67 1.78; Nb 0.16 -2.34 1.28; Nb -1.01 2.78 0.45; Nb 2.42 1.01 1.60; O -1.28 1.78 2.36; Nb 2.88 -0.73 -1.26; O -3.16 -0.82 -0.72; Nb 0.36 1.59 -2.94; O 3.38 0.63 0.05; O -0.30 3.11 -1.53; Nb -2.31 -2.31 -1.40; O 1.81 -1.87 -2.44"}, "highest_top": {"distance_from_the_lowest_site_Å": 1.8, "film's_bonds_changed_since_then": {"broken": {"Nb–O": 2}, "made": {"Nb–O": 2}}, "neighbours_Å": "O 1.84, O 1.86, O 1.86, O 1.92, O 2.53", "guest's_Bader_charge_e": 1.77, "cell's_moment_μB": 3.0, "guest's_Hirshfeld_moment_μB": 2.63, "highest_filled_level": {"over_the_film's_valence_edge_eV": 0.66, "share_on_the_guest": 0.65}, "film's_strain_energy_eV": 4.58, "atoms_within_3.6_Å_of_the_guest_xyz": "O 0.21 1.43 -1.14; O 0.84 -0.69 1.51; O 0.85 -1.29 -1.04; O -1.41 -0.34 -1.25; O 0.39 1.77 1.77; Nb -1.89 1.67 -1.17; Nb 2.13 -1.75 0.59; O -1.84 0.04 2.18; Nb -0.65 -1.98 -2.17; Nb -0.33 0.37 3.03; O 2.45 2.25 -0.01; Nb 0.84 3.19 -0.50; O -3.15 1.27 0.12; O -0.81 -3.29 -0.74; O 3.42 -0.65 -0.22; O -1.14 3.29 -0.53"}, "hops": [{"top_eV": 1.66, "neighbours_at_the_top_Å": "O 1.86, O 1.90, O 1.96, O 2.00, O 2.14, O 2.14", "next_site_eV": 0.33, "neighbours_there_Å": "O 1.90, O 1.93, O 1.94, O 1.94, O 1.96, O 2.05", "guest_moves_Å": 1.7, "film's_largest_move_Å": 1.1}, {"top_eV": 2.18, "neighbours_at_the_top_Å": "O 1.84, O 1.86, O 1.86, O 1.92, O 2.53", "next_site_eV": 0.22, "neighbours_there_Å": "O 1.99, O 2.01, O 2.02, O 2.02, O 2.05, O 2.06", "guest_moves_Å": 3.9, "film's_largest_move_Å": 1.2, "lesser_sites_passed": 4}, {"top_eV": 1.87, "neighbours_at_the_top_Å": "O 1.88, O 1.90, O 1.98, O 2.09, O 2.17, O 2.41", "next_site_eV": 0.51, "neighbours_there_Å": "O 1.91, O 1.93, O 1.93, O 2.06, O 2.12, O 2.27", "guest_moves_Å": 3.1, "film's_largest_move_Å": 0.5, "lesser_sites_passed": 1}, {"top_eV": 1.72, "neighbours_at_the_top_Å": "O 1.89, O 1.93, O 1.96, O 2.01, O 2.29, O 2.58", "next_site_eV": 0.71, "neighbours_there_Å": "O 1.96, O 1.96, O 1.97, O 1.99, O 2.01, O 2.07", "guest_moves_Å": 3.6, "film's_largest_move_Å": 1.2, "lesser_sites_passed": 6}, {"top_eV": 1.92, "neighbours_at_the_top_Å": "O 1.87, O 1.94, O 1.95, O 2.01, O 2.16, O 2.40, O 2.64", "next_site_eV": 0.53, "neighbours_there_Å": "O 1.90, O 1.91, O 1.91, O 1.93, O 2.03", "guest_moves_Å": 1.7, "film's_largest_move_Å": 1.2, "lesser_sites_passed": 3}, {"top_eV": 2.11, "neighbours_at_the_top_Å": "O 1.82, O 1.86, O 1.91, O 1.94", "next_site_eV": 1.9, "neighbours_there_Å": "O 1.85, O 1.87, O 1.96, O 2.01, O 2.04", "guest_moves_Å": 1.2, "film's_largest_move_Å": 0.8, "lesser_sites_passed": 1}], "film's_bonds_changed_at_the_end": {"broken": {"Nb–O": 3}, "made": {"Nb–O": 4}}, "lasting_change_in_the_film_eV": 0.09}}, "cell 2": {"search": "12 paths that a learned potential proposed, 319 pulls and 12 bands met 268 sites and 86 converged saddles, in 18,058 force calls, of which the last 471 gained little or nothing.", "barrier_eV": {"r²SCAN": 2.25, "r²SCAN+rVV10": 2.27, "PBEsol": 2.14, "HSE06": 2.2, "DD-PBE0": 2.19}, "r²SCAN": {"lowest_site": {"film's_bonds_changed": {"broken": {"Nb–O": 10}, "made": {"Nb–O": 9}}, "neighbours_Å": "O 1.95, O 1.97, O 1.98, O 2.00, O 2.03, O 2.05", "guest's_Bader_charge_e": 1.91, "cell's_moment_μB": 3.0, "guest's_Hirshfeld_moment_μB": 2.68, "highest_filled_level": {"over_the_film's_valence_edge_eV": 0.38, "share_on_the_guest": 0.66}, "film's_strain_energy_eV": 3.0, "atoms_within_3.6_Å_of_the_guest_xyz": "O 1.37 -0.08 1.38; O -0.90 0.71 1.60; O 0.76 1.57 -0.93; O -1.42 0.46 -1.32; O 0.73 -1.15 -1.50; O -1.07 -1.74 0.15; Nb -1.28 -1.64 -1.91; Nb 0.38 -0.15 3.15; Nb -0.41 1.88 -2.53; O 0.80 2.81 1.66; Nb -1.29 2.57 1.80; O -0.52 -1.83 2.83; O 2.48 -2.33 0.20; O -1.09 3.24 0.15; Nb 1.06 3.42 -0.19"}, "highest_top": {"distance_from_the_lowest_site_Å": 2.0, "film's_bonds_changed_since_then": {"broken": {"Nb–O": 1}, "made": {"Nb–O": 1}}, "neighbours_Å": "O 1.87, O 1.91, O 1.92, O 2.02, O 2.03, O 2.40", "guest's_Bader_charge_e": 1.87, "cell's_moment_μB": 3.0, "guest's_Hirshfeld_moment_μB": 2.63, "highest_filled_level": {"over_the_film's_valence_edge_eV": 0.66, "share_on_the_guest": 0.63}, "film's_strain_energy_eV": 5.03, "atoms_within_3.6_Å_of_the_guest_xyz": "O 0.51 -1.49 -1.02; O 0.05 1.65 0.95; O -0.40 0.71 -1.74; O 0.65 -0.97 1.65; O -1.60 -1.17 0.43; O 2.30 0.62 0.29; Nb -0.10 -2.76 0.36; Nb 1.79 0.71 2.12; Nb 0.06 -0.72 -2.88; Nb 0.01 3.43 0.48"}, "hops": [{"top_eV": 2.25, "neighbours_at_the_top_Å": "O 1.87, O 1.91, O 1.92, O 2.02, O 2.03, O 2.40", "next_site_eV": 0.97, "neighbours_there_Å": "O 1.93, O 1.97, O 1.99, O 2.02, O 2.10, O 2.21", "guest_moves_Å": 3.2, "film's_largest_move_Å": 0.7, "lesser_sites_passed": 2}, {"top_eV": 1.65, "neighbours_at_the_top_Å": "O 1.88, O 1.90, O 1.92, O 1.92", "next_site_eV": 1.19, "neighbours_there_Å": "O 1.91, O 1.93, O 1.94, O 1.99, O 1.99", "guest_moves_Å": 1.3, "film's_largest_move_Å": 0.6}, {"top_eV": 1.52, "neighbours_at_the_top_Å": "O 1.92, O 1.94, O 1.96, O 1.98, O 2.00", "next_site_eV": 0.74, "neighbours_there_Å": "O 1.83, O 1.90, O 1.96, O 1.98, O 2.06", "guest_moves_Å": 0.9, "film's_largest_move_Å": 1.8, "lesser_sites_passed": 1}, {"top_eV": 1.9, "neighbours_at_the_top_Å": "O 1.88, O 1.90, O 1.99, O 2.01, O 2.32, O 2.32", "next_site_eV": 1.08, "neighbours_there_Å": "O 1.89, O 1.91, O 1.93, O 1.95, O 2.04", "guest_moves_Å": 3.3, "film's_largest_move_Å": 1.9, "lesser_sites_passed": 5}, {"top_eV": 2.24, "neighbours_at_the_top_Å": "O 1.89, O 1.90, O 1.95, O 2.03, O 2.61", "next_site_eV": 1.16, "neighbours_there_Å": "O 1.84, O 1.93, O 1.97, O 1.98, O 1.99", "guest_moves_Å": 2.7, "film's_largest_move_Å": 1.5, "lesser_sites_passed": 3}, {"top_eV": 1.85, "neighbours_at_the_top_Å": "O 1.84, O 1.88, O 1.88, O 2.00", "next_site_eV": 1.23, "neighbours_there_Å": "O 1.89, O 1.95, O 1.96, O 1.97, O 2.02, O 2.12", "guest_moves_Å": 2.1, "film's_largest_move_Å": 1.5, "lesser_sites_passed": 2}], "film's_bonds_changed_at_the_end": {"broken": {"Nb–O": 14}, "made": {"Nb–O": 11}}, "lasting_change_in_the_film_eV": 1.37}}}, "doubts": ["Some of these results are doubtful; see the notes after them."], "notes_on_the_results": {"doubts": ["In cell 2 the guest leaves the film damaged, so a lower way probably exists, which may be a collective one.", "The search in cell 2 was still finding lower chains or sites near its end."]}, "run_times": ["further relaxations at one charge, in r²SCAN at the searches' cutoff, in our DFT code (106 atoms): 186 s on one H200.", "a stretch of the search for hops, in r²SCAN at the searches' cutoff, in our DFT code, 2 runs (106 atoms): 725 to 909 s each on one H200.", "searches for saddles and their ends with a learned potential, and not DFT, 4 runs (106 atoms): 301 to 769 s each on one shared H100.", "saddles from proposed paths, in r²SCAN at the searches' cutoff, in our DFT code (106 atoms): 424 s on one H200.", "a stretch of the search for hops, in r²SCAN at the searches' cutoff, in our DFT code, 3 runs (106 atoms): 831 to 2,561 s each on one H100.", "single points in r²SCAN, with the search for lower states, in our DFT code, 8 runs (105 to 106 atoms): 147 to 1,445 s each on 8 vCPUs (AMD EPYC 9755).", "single points in r²SCAN, then r²SCAN+rVV10, then PBEsol, with the search for lower states, in our DFT code, 6 runs (106 atoms): 255 to 514 s each on 8 vCPUs (AMD EPYC 9755).", "single points in HSE06, then DD-PBE0, with the search for lower states, in our DFT code, 6 runs (106 atoms): 26 to 52 s each on one H100.", "relaxations of the film with the guest taken out, in r²SCAN at the searches' cutoff, in our DFT code, 2 runs (105 atoms): 315 to 320 s each on 4 vCPUs (AMD EPYC 9755).", "further relaxations at one charge, in r²SCAN at the searches' cutoff, in our DFT code (106 atoms): 152 s on one H100.", "saddles from proposed paths, in r²SCAN at the searches' cutoff, in our DFT code (106 atoms): 534 s on one H100."]}